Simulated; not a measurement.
{"formula": "PbMnO(BO3)", "space_group": "Pnma", "property": "infrared spectrum", "method": {"name": "r²SCAN+U (U = 1.7 eV on Mn), from the harmonic vibrations at Γ and the Born charges, with those charges from Berry phases, and with the electronic permittivity in HSE06", "program": "dft", "known_error": "In our tests of r²SCAN on 200 measured infrared and Raman lines of 41 crystals, half of the frequencies were within 1.6% and nine in ten within 7%, soft ones worst, but no intensity was compared with a measurement; none of those tests was on a magnet."}, "notes": ["In our tests HSE06's electronic permittivity was 5% below the measured one in MnO, and 7 to 25% below PBEsol+U's in four oxides.", "By symmetry, the optical modes are 11Ag + 7B1g + 11B2g + 7B3g, seen in Raman spectra alone; 13B1u + 9B2u + 13B3u, seen in infrared spectra alone; and 10Au, seen in neither.", "Only a few kinds of bond are examined in naming a mode's motion, so it may also stretch others.", "The lines are at their harmonic, transverse frequencies. Stability away from Γ wasn't calculated. Intensities are areas, averaged over directions and for a mole of the formula as it's written. A relative one has the largest as 100, and is null where symmetry forbids the line. Brackets give the direction of the field that is absorbed. Only the main shares of the kinetic energy are given.", "The values leave out spin–orbit coupling.", "The remaining notes are on the crystal's structure and ground state.", "In our tests on oxides, the gap in r²SCAN with a U missed measured ones by 0.5 eV on average, and was about as often too wide as too narrow.", "r²SCAN+U can choose the wrong magnetic order, or give one to a crystal that really has none."], "values": {"infrared_active_lines": 35, "strongest_line_cm-1": 1162, "its_intensity_km_per_mol": 1899, "total_intensity_km_per_mol": 6435, "highest_polar_longitudinal_frequency_cm-1": 1342, "lines": [{"frequency_cm-1": 47, "symmetry": "Au", "relative_intensity": null, "raman_active": false, "kinetic_energy": "Pb 95%"}, {"frequency_cm-1": 50, "symmetry": "Ag", "relative_intensity": null, "raman_active": true, "kinetic_energy": "Pb 97%"}, {"frequency_cm-1": 62, "symmetry": "B3g", "relative_intensity": null, "raman_active": true, "kinetic_energy": "Pb 98%"}, {"frequency_cm-1": 65, "symmetry": "B1g", "relative_intensity": null, "raman_active": true, "kinetic_energy": "Pb 97%"}, {"frequency_cm-1": 72, "symmetry": "B3u (∥ a)", "relative_intensity": 2, "raman_active": false, "kinetic_energy": "Pb 80%"}, {"frequency_cm-1": 80, "symmetry": "B2u (∥ b)", "relative_intensity": 2, "raman_active": false, "kinetic_energy": "Mn 36%, Pb 31%, O 30%"}, {"frequency_cm-1": 85, "symmetry": "B1u (∥ c)", "relative_intensity": 0, "raman_active": false, "kinetic_energy": "Pb 94%"}, {"frequency_cm-1": 90, "symmetry": "B2g", "relative_intensity": null, "raman_active": true, "kinetic_energy": "Pb 91%"}, {"frequency_cm-1": 91, "symmetry": "B3u (∥ a)", "relative_intensity": 7, "raman_active": false, "kinetic_energy": "Pb 44%, O 31%, Mn 20%"}, {"frequency_cm-1": 101, "symmetry": "Ag", "relative_intensity": null, "raman_active": true, "kinetic_energy": "Pb 84%"}, {"frequency_cm-1": 108, "symmetry": "B2g", "relative_intensity": null, "raman_active": true, "kinetic_energy": "Pb 98%"}, {"frequency_cm-1": 126, "symmetry": "B1u (∥ c)", "relative_intensity": 2, "raman_active": false, "kinetic_energy": "O 60%, Mn 32%"}, {"frequency_cm-1": 133, "symmetry": "Au", "relative_intensity": null, "raman_active": false, "kinetic_energy": "Mn 91%"}, {"frequency_cm-1": 142, "symmetry": "Au", "relative_intensity": null, "raman_active": false, "kinetic_energy": "O 56%, Mn 44%"}, {"frequency_cm-1": 151, "symmetry": "Ag", "relative_intensity": null, "raman_active": true, "kinetic_energy": "O 68%, Pb 18%", "motion": "shifts BO₃ groups"}, {"frequency_cm-1": 157, "symmetry": "B1u (∥ c)", "relative_intensity": 4, "raman_active": false, "kinetic_energy": "Mn 37%, Pb 29%, O 28%"}, {"frequency_cm-1": 161, "symmetry": "B2u (∥ b)", "relative_intensity": 3, "raman_active": false, "kinetic_energy": "Mn 57%, O 38%"}, {"frequency_cm-1": 176, "symmetry": "B2u (∥ b)", "relative_intensity": 4, "raman_active": false, "kinetic_energy": "O 53%, Mn 43%", "motion": "stretches Mn–O"}, {"frequency_cm-1": 181, "symmetry": "B1g", "relative_intensity": null, "raman_active": true, "kinetic_energy": "O 94%", "motion": "turns BO₃ groups"}, {"frequency_cm-1": 182, "symmetry": "B3g", "relative_intensity": null, "raman_active": true, "kinetic_energy": "O 92%"}, {"frequency_cm-1": 184, "symmetry": "B2g", "relative_intensity": null, "raman_active": true, "kinetic_energy": "O 93%", "motion": "turns BO₃ groups"}, {"frequency_cm-1": 208, "symmetry": "B3u (∥ a)", "relative_intensity": 1, "raman_active": false, "kinetic_energy": "O 58%, Mn 20%", "motion": "shifts BO₃ groups"}, {"frequency_cm-1": 216, "symmetry": "Au", "relative_intensity": null, "raman_active": false, "kinetic_energy": "O 53%, Mn 40%"}, {"frequency_cm-1": 219, "symmetry": "B3g", "relative_intensity": null, "raman_active": true, "kinetic_energy": "O 99%", "motion": "turns BO₃ groups"}, {"frequency_cm-1": 221, "symmetry": "Ag", "relative_intensity": null, "raman_active": true, "kinetic_energy": "O 89%", "motion": "shifts BO₃ groups"}, {"frequency_cm-1": 226, "symmetry": "B1u (∥ c)", "relative_intensity": 0, "raman_active": false, "kinetic_energy": "O 72%, B 16%", "motion": "shifts BO₃ groups"}, {"frequency_cm-1": 236, "symmetry": "B3u (∥ a)", "relative_intensity": 4, "raman_active": false, "kinetic_energy": "Mn 59%, O 34%", "motion": "stretches Mn–O"}, {"frequency_cm-1": 242, "symmetry": "B2g", "relative_intensity": null, "raman_active": true, "kinetic_energy": "O 80%, B 18%", "motion": "shifts BO₃ groups"}, {"frequency_cm-1": 244, "symmetry": "B2u (∥ b)", "relative_intensity": 0, "raman_active": false, "kinetic_energy": "Mn 68%, O 30%"}, {"frequency_cm-1": 246, "symmetry": "Au", "relative_intensity": null, "raman_active": false, "kinetic_energy": "O 66%, Mn 28%"}, {"frequency_cm-1": 269, "symmetry": "B1g", "relative_intensity": null, "raman_active": true, "kinetic_energy": "O 89%", "motion": "shifts BO₃ groups"}, {"frequency_cm-1": 277, "symmetry": "B3u (∥ a)", "relative_intensity": 0, "raman_active": false, "kinetic_energy": "O 87%", "motion": "turns BO₃ groups"}, {"frequency_cm-1": 279, "symmetry": "Ag", "relative_intensity": null, "raman_active": true, "kinetic_energy": "O 92%"}, {"frequency_cm-1": 292, "symmetry": "B1u (∥ c)", "relative_intensity": 4, "raman_active": false, "kinetic_energy": "O 56%, Mn 37%", "motion": "stretches Mn–O"}, {"frequency_cm-1": 298, "symmetry": "Au", "relative_intensity": null, "raman_active": false, "kinetic_energy": "O 57%, Mn 38%"}, {"frequency_cm-1": 300, "symmetry": "B3g", "relative_intensity": null, "raman_active": true, "kinetic_energy": "O 91%", "motion": "turns BO₃ groups"}, {"frequency_cm-1": 323, "symmetry": "B2u (∥ b)", "relative_intensity": 15, "raman_active": false, "kinetic_energy": "O 67%, Mn 27%"}, {"frequency_cm-1": 333, "symmetry": "B3u (∥ a)", "relative_intensity": 5, "raman_active": false, "kinetic_energy": "Mn 59%, O 36%"}, {"frequency_cm-1": 344, "symmetry": "B2g", "relative_intensity": null, "raman_active": true, "kinetic_energy": "O 79%, B 20%", "motion": "shifts BO₃ groups"}, {"frequency_cm-1": 347, "symmetry": "B1u (∥ c)", "relative_intensity": 3, "raman_active": false, "kinetic_energy": "Mn 67%, O 30%"}, {"frequency_cm-1": 351, "symmetry": "B1g", "relative_intensity": null, "raman_active": true, "kinetic_energy": "O 99%", "motion": "turns BO₃ groups"}, {"frequency_cm-1": 356, "symmetry": "Au", "relative_intensity": null, "raman_active": false, "kinetic_energy": "O 69%, Mn 29%", "motion": "turns BO₃ groups"}, {"frequency_cm-1": 356, "symmetry": "B2u (∥ b)", "relative_intensity": 0, "raman_active": false, "kinetic_energy": "O 75%, Mn 24%", "motion": "turns BO₃ groups"}, {"frequency_cm-1": 360, "symmetry": "Ag", "relative_intensity": null, "raman_active": true, "kinetic_energy": "O 99%"}, {"frequency_cm-1": 388, "symmetry": "B1u (∥ c)", "relative_intensity": 10, "raman_active": false, "kinetic_energy": "O 57%, Mn 33%", "motion": "stretches Mn–O"}, {"frequency_cm-1": 391, "symmetry": "B3u (∥ a)", "relative_intensity": 0, "raman_active": false, "kinetic_energy": "O 64%, Mn 28%"}, {"frequency_cm-1": 421, "symmetry": "B3u (∥ a)", "relative_intensity": 14, "raman_active": false, "kinetic_energy": "O 55%, Mn 44%"}, {"frequency_cm-1": 421, "symmetry": "B2g", "relative_intensity": null, "raman_active": true, "kinetic_energy": "O 96%"}, {"frequency_cm-1": 460, "symmetry": "B1u (∥ c)", "relative_intensity": 13, "raman_active": false, "kinetic_energy": "O 79%, Mn 21%"}, {"frequency_cm-1": 510, "symmetry": "Ag", "relative_intensity": null, "raman_active": true, "kinetic_energy": "O 98%", "motion": "stretches Mn–O"}, {"frequency_cm-1": 515, "symmetry": "B2g", "relative_intensity": null, "raman_active": true, "kinetic_energy": "O 97%", "motion": "stretches Mn–O"}, {"frequency_cm-1": 545, "symmetry": "B3g", "relative_intensity": null, "raman_active": true, "kinetic_energy": "O 99%", "motion": "stretches Mn–O"}, {"frequency_cm-1": 569, "symmetry": "B1u (∥ c)", "relative_intensity": 15, "raman_active": false, "kinetic_energy": "O 61%, Mn 38%", "motion": "stretches Mn–O"}, {"frequency_cm-1": 570, "symmetry": "Au", "relative_intensity": null, "raman_active": false, "kinetic_energy": "O 76%, Mn 23%", "motion": "stretches Mn–O"}, {"frequency_cm-1": 571, "symmetry": "B1g", "relative_intensity": null, "raman_active": true, "kinetic_energy": "O 100%", "motion": "stretches Mn–O"}, {"frequency_cm-1": 575, "symmetry": "B2u (∥ b)", "relative_intensity": 34, "raman_active": false, "kinetic_energy": "O 77%, Mn 23%", "motion": "stretches Mn–O"}, {"frequency_cm-1": 588, "symmetry": "B3u (∥ a)", "relative_intensity": 6, "raman_active": false, "kinetic_energy": "O 82%", "motion": "stretches Mn–O"}, {"frequency_cm-1": 615, "symmetry": "B2g", "relative_intensity": null, "raman_active": true, "kinetic_energy": "O 95%", "motion": "bends BO₃ groups"}, {"frequency_cm-1": 615, "symmetry": "B1u (∥ c)", "relative_intensity": 3, "raman_active": false, "kinetic_energy": "O 94%", "motion": "bends BO₃ groups"}, {"frequency_cm-1": 620, "symmetry": "B1g", "relative_intensity": null, "raman_active": true, "kinetic_energy": "O 90%", "motion": "bends BO₃ groups"}, {"frequency_cm-1": 622, "symmetry": "Ag", "relative_intensity": null, "raman_active": true, "kinetic_energy": "O 92%", "motion": "bends BO₃ groups"}, {"frequency_cm-1": 643, "symmetry": "B3u (∥ a)", "relative_intensity": 1, "raman_active": false, "kinetic_energy": "O 75%, Mn 21%", "motion": "stretches Mn–O"}, {"frequency_cm-1": 653, "symmetry": "B2u (∥ b)", "relative_intensity": 1, "raman_active": false, "kinetic_energy": "O 86%", "motion": "bends BO₃ groups"}, {"frequency_cm-1": 657, "symmetry": "B3g", "relative_intensity": null, "raman_active": true, "kinetic_energy": "O 91%", "motion": "bends BO₃ groups"}, {"frequency_cm-1": 657, "symmetry": "Au", "relative_intensity": null, "raman_active": false, "kinetic_energy": "O 87%", "motion": "bends BO₃ groups"}, {"frequency_cm-1": 697, "symmetry": "B3u (∥ a)", "relative_intensity": 5, "raman_active": false, "kinetic_energy": "B 79%, O 20%", "motion": "bends BO₃ groups"}, {"frequency_cm-1": 697, "symmetry": "Ag", "relative_intensity": null, "raman_active": true, "kinetic_energy": "B 78%, O 22%", "motion": "bends BO₃ groups"}, {"frequency_cm-1": 728, "symmetry": "B1u (∥ c)", "relative_intensity": 2, "raman_active": false, "kinetic_energy": "B 80%, O 20%", "motion": "bends BO₃ groups"}, {"frequency_cm-1": 732, "symmetry": "B2g", "relative_intensity": null, "raman_active": true, "kinetic_energy": "B 78%, O 22%", "motion": "bends BO₃ groups"}, {"frequency_cm-1": 923, "symmetry": "B2g", "relative_intensity": null, "raman_active": true, "kinetic_energy": "O 99%", "motion": "stretches B–O symmetrically"}, {"frequency_cm-1": 934, "symmetry": "Ag", "relative_intensity": null, "raman_active": true, "kinetic_energy": "O 98%", "motion": "stretches B–O symmetrically"}, {"frequency_cm-1": 937, "symmetry": "B1u (∥ c)", "relative_intensity": 1, "raman_active": false, "kinetic_energy": "O 98%", "motion": "stretches B–O symmetrically"}, {"frequency_cm-1": 937, "symmetry": "B3u (∥ a)", "relative_intensity": 0, "raman_active": false, "kinetic_energy": "O 98%", "motion": "stretches B–O symmetrically"}, {"frequency_cm-1": 1153, "symmetry": "Au", "relative_intensity": null, "raman_active": false, "kinetic_energy": "B 74%, O 26%", "motion": "stretches B–O antisymmetrically"}, {"frequency_cm-1": 1162, "symmetry": "B2u (∥ b)", "relative_intensity": 100, "raman_active": false, "kinetic_energy": "B 75%, O 25%", "motion": "stretches B–O antisymmetrically"}, {"frequency_cm-1": 1166, "symmetry": "B1g", "relative_intensity": null, "raman_active": true, "kinetic_energy": "B 74%, O 26%", "motion": "stretches B–O antisymmetrically"}, {"frequency_cm-1": 1169, "symmetry": "B3g", "relative_intensity": null, "raman_active": true, "kinetic_energy": "B 74%, O 26%", "motion": "stretches B–O antisymmetrically"}, {"frequency_cm-1": 1257, "symmetry": "Ag", "relative_intensity": null, "raman_active": true, "kinetic_energy": "B 74%, O 26%", "motion": "stretches B–O antisymmetrically"}, {"frequency_cm-1": 1286, "symmetry": "B1u (∥ c)", "relative_intensity": 58, "raman_active": false, "kinetic_energy": "B 74%, O 25%", "motion": "stretches B–O antisymmetrically"}, {"frequency_cm-1": 1287, "symmetry": "B3u (∥ a)", "relative_intensity": 19, "raman_active": false, "kinetic_energy": "B 72%, O 27%", "motion": "stretches B–O antisymmetrically"}, {"frequency_cm-1": 1326, "symmetry": "B2g", "relative_intensity": null, "raman_active": true, "kinetic_energy": "B 71%, O 29%", "motion": "stretches B–O antisymmetrically"}]}, "structure": {"cell": {"a": 6.81, "b": 5.972, "c": 8.599}, "sites": [["Pb", "4c", 0.0449, 0.25, 0.3523], ["Mn", "4a", 0, 0, 0], ["B", "4c", 0.2937, 0.25, 0.7628], ["O", "4c", 0.2136, 0.25, 0.9072], ["O", "4c", 0.3936, 0.25, 0.3957], ["O", "8d", 0.1631, 0.5484, 0.1889]], "relaxed_in": "r²SCAN+U (U = 1.7 eV on Mn)", "starting_structure": "a measured one from the Crystallography Open Database"}, "ground_state": {"method": "r²SCAN+U", "program": "dft", "energy_above_hull_meV_per_atom": 0, "magnetic_order": "ferromagnetic"}, "notes_on_the_results": {"notes": ["The Born charges, as means over directions and each element's atoms, are 3.10 for Pb, 3.28 for Mn, 2.29 for B and −2.17 for O. A line's dipole needn't follow from the mean Born charges, since their principal values run from 2.54 to 4.16 for Mn, from 0.38 to 3.59 for B and from −3.06 to −1.19 for O.", "The remaining notes are on the crystal's structure and ground state.", "The gap depends on the magnetic order: on the k-points of the final runs in r²SCAN+U, an order with opposed spins at +3.9 meV per Mn has a gap about 0.4 eV wider than the given order's."]}, "run_times": {"this_property": ["r²SCAN+U finite-difference Γ-point phonons with their ground state (28 atoms, 72 k-points, spin-polarised): 5.8 min on 16 vCPUs (AMD EPYC).", "r²SCAN+U single point with Berry-phase polarisation, 26 runs (28 atoms, 210 k-points, spin-polarised): 16 s to 3.6 min each on 16 vCPUs, summing to 58 min.", "HSE06 single point (28 atoms, 24 k-points, spin-polarised): 6.1 min on 16 vCPUs (Intel Xeon).", "HSE06 DFPT permittivity and Born charges with their ground state (28 atoms, 24 k-points, further k-points of its own for the field's response, spin-polarised): 13 min on 32 vCPUs (Intel Xeon).", "Together these used 25 vCPU-hours."]}}